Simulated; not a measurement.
{"formula": "NaLiCO3", "space_group": "P-6", "property": "Bader charges", "method": {"name": "r²SCAN, with Bader's analysis of the density", "program": "our DFT code", "known_error": "In our tests on over 100 crystals, our DFT code's and VASP's mean charges of an element differed by 0.01 e in the median, and by about 0.3 e at most, in perchlorates, where our DFT code's match a calculation with all the electrons."}, "notes": ["A Bader charge is not an oxidation state: in a salt it's usually smaller, and in an alloy it also counts how the atoms share the space.", "Our own script averages the atoms' charges, and gives any maximum of the density on a bond between two like atoms of a non-metal or metalloid to those atoms.", "The remaining notes are on the crystal's structure and ground state.", "The gap in r²SCAN is typically 20 to 30% too narrow, by our tests."], "structure": {"cell": {"a": 14.302, "c": 3.28}, "sites": [["Na", "3j", 0.077, 0.2175, 0], ["Na", "3j", 0.1077, 0.5358, 0], ["Na", "3j", 0.4526, 0.2127, 0], ["Li", "3k", 0.2093, 0.7685, 0.5], ["Li", "3k", 0.2275, 0.1413, 0.5], ["Li", "3k", 0.5126, 0.414, 0.5], ["C", "1b", 0, 0, 0.5], ["C", "1d", "1/3", "2/3", 0.5], ["C", "1f", "2/3", "1/3", 0.5], ["C", "3j", 0.0151, 0.6804, 0], ["C", "3k", 0.3421, 0.0119, 0.5], ["O", "3j", 0.1165, 0.7107, 0], ["O", "3j", 0.2493, 0.233, 0], ["O", "3j", 0.4213, 0.3659, 0], ["O", "3k", 0.0813, 0.3376, 0.5], ["O", "3k", 0.0938, 0.0081, 0.5], ["O", "3k", 0.2403, 0.5799, 0.5], ["O", "3k", 0.3351, 0.0983, 0.5], ["O", "3k", 0.4355, 0.019, 0.5], ["O", "3k", 0.5722, 0.3232, 0.5]], "relaxed_in": "r²SCAN", "starting_structure": "a calculated one from the Materials Project"}, "values": {"mean_charges_e": {"Na": 0.89, "Li": 0.9, "C": 2.36, "O": -1.38}, "mean_basin_volumes_Å3": {"Na": 8.5, "Li": 3.1, "C": 3.2, "O": 16.6}}, "ground_state": {"method": "r²SCAN", "program": "our DFT code", "energy_above_hull_meV_per_atom": 0, "magnetic_order": "none"}, "run_times": {"this_property": ["Our DFT code, r²SCAN single point with Bader charges (54 atoms, 99 k-points): 35 s on 16 vCPUs (AMD EPYC)."]}}